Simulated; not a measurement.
{"subject": "A step of wet etching: the Si–O bond of Si(CH₃)(OH)₂–OSi(OH)₃, attacked in water by HF with H₃O⁺, with 3 further water molecules", "context": "The cluster is a free molecule that stands for one site of a low-k organosilicate, with no lattice to hold it. The etchant is met in acidified HF. Clusters and etchants are crossed systematically, so this needn't be a workable etch, and one step's rate isn't a film's etch rate.", "cluster_smiles": "C[Si:1](O)(O)[O:2][Si](O)(O)O", "etchant_smiles": "[FH:3].[OH3+]", "numbered_atoms": "1 is the centre, 2 leaves it, and 3 or an atom like it attacks. Protons on N, O, S and halogens are free to move, so the names are of the starting forms.", "total_charge": 1, "method": {"search": "A learned potential (OrbMol-v2), with a correction for the solvent that we fitted to DFT, searched at random for the complexes, intermediates and saddles, with protons passing directly or by way of the other molecules. It kept only paths on which the named etchant breaks the named bond, though a water may bind the centre too, and which leave the cluster's other bonds whole. So an attack by another of the molecules, on another bond or on a capping group may be faster. Most of that search ran on a quicker network that we taught to copy the potential, which then refined the lowest. All structures are closed shells, so no path by way of radicals, or of the solid's own electrons and holes, was searched.", "structures_and_vibrations": "B3LYP-D4 in PySCF, in a C-PCM continuum of water with SMD's radii (but at least 2 Å for metals), then converged the lowest candidates, followed each saddle downhill to both its ends by relaxations in short steps, and gave the vibrations, by differences of its forces. Its basis is def2-SVP on H to F, and def2-TZVP on heavier atoms without the main groups' f functions, with diffuse functions on N, chalcogens and halogens. Every structure, vibration and energy here is from DFT or beyond. ", "energies": "Final energies are single points by PySCF, in the def2-TZVPD basis with density fitting, in SMD's continuum of water at 25 °C, with SMD18's radii for Br and I and at least 2 Å for each metal. Elements past Kr have def2's scalar-relativistic core potentials, and there is no other relativity, no spin–orbit coupling and no counterpoise correction. The second continuum is C-PCM, with 1.2 times the van der Waals radii (1.32 Å for H, and at least 2.4 Å for metals) and no surface tensions. The values in a vacuum are on the same structures. There most ions with two or more negative charges don't bind their last electrons, which only the basis holds in. CCSD(T) is a composite estimate of its basis limit in a vacuum, with ωB97M-V's solvation energy added: Hartree–Fock in quadruple zeta, MP2's correlation extrapolated from triple and quadruple zeta (both by PySCF), and Psi4's DLPNO-CCSD(T) less its local MP2 in triple zeta, with its normal cut-offs, but for a tight one on pairs and looser ones on triples. The bases are jun-cc-pV(n+d)Z for H, B to F and Al to Cl, cc-pwCVnZ for the d block, and aug-cc-pwCVnZ less its highest diffuse shell for the heavier p block, with core potentials from Cu on. The d block's outer cores and the heavier p block's d shells are correlated, and other cores are frozen. On 14 small reactions of ours, the local approximation was 0.014 eV (0.6% of their mean size) from canonical CCSD(T) on average, and at most 0.04 eV (3%), and bound every complex a little too weakly.", "charges_and_bond_orders": "Charges, Wiberg's bond orders (both in intrinsic atomic orbitals) and frontier levels are ωB97M-V's in SMD. Atoms are numbered by their lines in that point's own structure, and angles are in degrees.", "free_energies": "A free energy adds to each method's energy the zero-point and thermal terms of a rigid rotor and harmonic oscillator, with Grimme's free-rotor entropy for soft modes, at 1 mol/L. Each state is the lowest arrangement that was found for it, with no symmetry number or entropy of conformers, so values are for one bond. Changes of conformer and of hydrogen bonds, the moves of protons away from an intermediate's centre or within the reactants' and products' complexes, and a metal's uptake of water are all taken to be fast.", "barriers_and_rates": "The barrier is the largest rise in free energy along the path, from the separate reactants, their complex, or any intermediate that is reached before that rise's top. B3LYP-D4, with estimated thermal terms, judges which minima off the path are so reached. But where such a minimum seemed deep enough to raise the barrier, and its way in lay within about 30 kJ/mol of that top, ωB97M-V at 25 °C settles it for all methods. Every method's barrier is along the path that is lowest by ωB97M-V, which needn't be its own lowest. Rates are Eyring's, with no tunnelling or recrossing. The continuum is that of pure water at 25 °C at every temperature, which is a rough stand-in for a hot or concentrated bath, and its own entropy is counted in the energy. Bringing molecules together costs a gas's entropy here, so a barrier from the separate reactants probably grows too fast with temperature, by roughly 15 kJ/mol in 100 K, and these rates give no reliable activation energy."}, "known_errors": "These calculations missed their check against measurements, in every method. On 31 measured rates of molecules in water, ωB97M-V's barriers are 13 kJ/mol (17%) off on average, which is over a hundredfold in rate. It orders 49 of 53 clearly different pairs of molecules' rates rightly, but its differences are about as far off as the measured ones are large. Against 19 etch rates of Si, Ge and their compounds, each taken as one site's barrier, it's 27 kJ/mol (30%) off, and orders only 16 of 21 clear pairs rightly, so it doesn't predict selectivities. Its 22 activation energies are 30 kJ/mol (51%) too low on average. No molecule tested an oxidation, fluoride's attack on Si, or any bond of Si or Ge but Si–O, and nothing tested HfO₂, ZrO₂, a low-k film or any III–V compound but AlN. For Si–O bonds, ωB97M-V's barriers are 13 kJ/mol (19%) too high on average for four methylsiloxanes with H₃O⁺ and OH⁻, but 30 (30%) too low against six etch rates of silica. In our own tests, three new searches in place of the one, with an earlier and less thorough way of following them up, moved 102 barriers by 4 kJ/mol (6%) on average, 13 of them by over 10, and by at most 26. Converging and vibrating the structures again in a triple-zeta basis on every atom moved 21 smaller cases' barriers by 1.2 kJ/mol (1.4%) on average, and by at most 4. The forces leave out the grid's response. Adding it, on a finer grid, moved 34 structures' free energies by 0.3 kJ/mol on average (0.4% of a typical barrier), and by at most 3.", "separate_reactants": {"about": "The zero of every level is the cluster alone at 1 mol/L, and the etchant together with its waters at 1 mol/L, each in the continuum. That leaves out the coming together of HF and H₃O⁺ from a dilute bath, whose free energy is +21 kJ/mol by ωB97M-V at 1 mol/L, from three waters round each.", "cluster": {"centre": "Si2", "centre's_charge": 1.86, "centre's_neighbours": [{"atoms": "Si2–O5", "group": "O(Si), which leaves", "length_ang": 1.644, "bond_order": 0.7, "charge": -1.02, "hydrogen_bonds_accepted": 0}, {"atoms": "Si2–C1", "group": "CH₃", "length_ang": 1.836, "bond_order": 0.81, "charge": -0.94, "angle_from_the_leaving_atom": 112}, {"atoms": "Si2–O3", "group": "OH", "length_ang": 1.657, "bond_order": 0.72, "charge": -0.9, "hydrogen_bonds_accepted": 1, "angle_from_the_leaving_atom": 102}, {"atoms": "Si2–O4", "group": "OH", "length_ang": 1.644, "bond_order": 0.77, "charge": -0.91, "hydrogen_bonds_accepted": 0, "angle_from_the_leaving_atom": 110}], "highest_filled_eV": -11.26, "lowest_empty_eV": 0.559}, "etchant_with_its_waters": {"molecules": "HF + H₃O⁺ + 3 H₂O", "highest_filled_eV": -12.274, "imaginary_modes_counted_as_real_per_cm": ["30i"]}}, "mechanism": "associative: the centre takes a new group, and the bond breaks afterwards", "lowest_path_found": [{"point": "the reactants' complex", "molecules": "Si₂CH₈O₆ + F⁻ + 2 H₃O⁺ + 2 H₂O", "free_energy_at_25_C_kJ_per_mol": {"ωB97M-V": 18.5, "PBE0-D3(BJ)": 7.8, "r²SCAN-D4": 9.5, "LC-ωPBE-D3(BJ)": 17.7, "ωB97M-V in C-PCM": 15.3}, "energy_without_thermal_terms_by_ωB97M-V_kJ_per_mol": -57.7, "centre": "Si2", "centre's_charge": 1.87, "centre's_neighbours": [{"atoms": "Si2–O5", "group": "O(Si), which leaves", "length_ang": 1.621, "bond_order": 0.73, "charge": -1.01, "hydrogen_bonds_accepted": 0}, {"atoms": "Si2–C1", "group": "CH₃", "length_ang": 1.835, "bond_order": 0.82, "charge": -0.94, "angle_from_the_leaving_atom": 112}, {"atoms": "Si2–O3", "group": "OH", "length_ang": 1.662, "bond_order": 0.7, "charge": -0.86, "hydrogen_bonds_accepted": 1, "angle_from_the_leaving_atom": 110}, {"atoms": "Si2–O4", "group": "OH", "length_ang": 1.657, "bond_order": 0.71, "charge": -0.86, "hydrogen_bonds_accepted": 1, "angle_from_the_leaving_atom": 105}], "imaginary_modes_counted_as_real_per_cm": ["19i"]}, {"point": "saddle 1", "what": "Between the two ends of its descents, Si2–F10 forms, H23 moves from F10 to O11 and H29 moves from O13 to O4.", "unstable_mode_per_cm": "239i", "that_mode_mostly_changes": ["F10–H23", "Si2–F10", "O11–H23"], "free_energy_at_25_C_kJ_per_mol": {"ωB97M-V": 53.9, "PBE0-D3(BJ)": 57.3, "r²SCAN-D4": 52.4, "LC-ωPBE-D3(BJ)": 60.6, "ωB97M-V in C-PCM": 49.2}, "energy_without_thermal_terms_by_ωB97M-V_kJ_per_mol": -20.9, "centre": "Si2", "centre's_charge": 1.83, "centre's_neighbours": [{"atoms": "Si2–O5", "group": "O(Si), which leaves", "length_ang": 1.636, "bond_order": 0.7, "charge": -1.01, "hydrogen_bonds_accepted": 0}, {"atoms": "Si2–C1", "group": "CH₃", "length_ang": 1.843, "bond_order": 0.82, "charge": -0.93, "angle_from_the_leaving_atom": 117}, {"atoms": "Si2–O3", "group": "OH", "length_ang": 1.64, "bond_order": 0.79, "charge": -0.9, "hydrogen_bonds_accepted": 0, "angle_from_the_leaving_atom": 115}, {"atoms": "Si2–O4", "group": "OH₂", "length_ang": 1.791, "bond_order": 0.5, "charge": -0.72, "hydrogen_bonds_accepted": 0, "angle_from_the_leaving_atom": 98}, {"atoms": "Si2–F10", "group": "F", "length_ang": 2.19, "bond_order": 0.21, "charge": -0.57, "hydrogen_bonds_accepted": 1, "angle_from_the_leaving_atom": 85}], "other_changing_bonds": [{"atoms": "O4–H29", "length_ang": 1.039, "bond_order": 0.62}, {"atoms": "F10–H23", "length_ang": 1.16, "bond_order": 0.39}, {"atoms": "O11–H23", "length_ang": 1.19, "bond_order": 0.43}, {"atoms": "O13–H29", "length_ang": 1.502, "bond_order": 0.2}]}, {"point": "intermediate 1", "what": "an adduct", "molecules": "Si₂CH₉O₆F + H₃O⁺ + 3 H₂O", "free_energy_at_25_C_kJ_per_mol": {"ωB97M-V": 21.5, "PBE0-D3(BJ)": 27.5, "r²SCAN-D4": 24.3, "LC-ωPBE-D3(BJ)": 29.4, "ωB97M-V in C-PCM": 19.7}, "energy_without_thermal_terms_by_ωB97M-V_kJ_per_mol": -60.8, "centre": "Si2", "centre's_charge": 1.84, "centre's_neighbours": [{"atoms": "Si2–O5", "group": "O(Si), which leaves", "length_ang": 1.66, "bond_order": 0.68, "charge": -1.02, "hydrogen_bonds_accepted": 0}, {"atoms": "Si2–C1", "group": "CH₃", "length_ang": 1.854, "bond_order": 0.81, "charge": -0.92, "angle_from_the_leaving_atom": 121}, {"atoms": "Si2–O3", "group": "OH₂", "length_ang": 1.977, "bond_order": 0.35, "charge": -0.71, "hydrogen_bonds_accepted": 0, "angle_from_the_leaving_atom": 84}, {"atoms": "Si2–O4", "group": "OH", "length_ang": 1.688, "bond_order": 0.68, "charge": -0.84, "hydrogen_bonds_accepted": 1, "angle_from_the_leaving_atom": 116}, {"atoms": "Si2–F10", "group": "F", "length_ang": 1.717, "bond_order": 0.5, "charge": -0.63, "hydrogen_bonds_accepted": 1, "angle_from_the_leaving_atom": 93}]}, {"point": "saddle 2", "what": "Between the two ends of its descents, H25 moves from O11 to O5.", "unstable_mode_per_cm": "516i", "that_mode_mostly_changes": ["O5–H25", "O11–H25"], "free_energy_at_25_C_kJ_per_mol": {"ωB97M-V": 48.5, "PBE0-D3(BJ)": 53.1, "r²SCAN-D4": 47.1, "LC-ωPBE-D3(BJ)": 52.3, "ωB97M-V in C-PCM": 47.0}, "energy_without_thermal_terms_by_ωB97M-V_kJ_per_mol": -21.3, "centre": "Si2", "centre's_charge": 1.85, "centre's_neighbours": [{"atoms": "Si2–O5", "group": "O(Si), which leaves", "length_ang": 1.864, "bond_order": 0.42, "charge": -0.94, "hydrogen_bonds_accepted": 1}, {"atoms": "Si2–C1", "group": "CH₃", "length_ang": 1.858, "bond_order": 0.8, "charge": -0.93, "angle_from_the_leaving_atom": 92}, {"atoms": "Si2–O3", "group": "OH", "length_ang": 1.669, "bond_order": 0.73, "charge": -0.88, "hydrogen_bonds_accepted": 1, "angle_from_the_leaving_atom": 88}, {"atoms": "Si2–O4", "group": "OH₂", "length_ang": 1.753, "bond_order": 0.55, "charge": -0.71, "hydrogen_bonds_accepted": 0, "angle_from_the_leaving_atom": 85}, {"atoms": "Si2–F10", "group": "F", "length_ang": 1.705, "bond_order": 0.51, "charge": -0.65, "hydrogen_bonds_accepted": 0, "angle_from_the_leaving_atom": 170}], "other_changing_bonds": [{"atoms": "O5–H25", "length_ang": 1.226, "bond_order": 0.39}, {"atoms": "O11–H25", "length_ang": 1.19, "bond_order": 0.43}]}, {"point": "intermediate 2", "what": "an adduct", "molecules": "Si₂CH₁₀O₆F⁺ + 4 H₂O", "free_energy_at_25_C_kJ_per_mol": {"ωB97M-V": 44.1, "PBE0-D3(BJ)": 51.2, "r²SCAN-D4": 46.6, "LC-ωPBE-D3(BJ)": 50.0, "ωB97M-V in C-PCM": 38.4}, "energy_without_thermal_terms_by_ωB97M-V_kJ_per_mol": -27.0, "centre": "Si2", "centre's_charge": 1.85, "centre's_neighbours": [{"atoms": "Si2–O5", "group": "OH(Si), which leaves", "length_ang": 1.97, "bond_order": 0.34, "charge": -0.87, "hydrogen_bonds_accepted": 0}, {"atoms": "Si2–C1", "group": "CH₃", "length_ang": 1.852, "bond_order": 0.81, "charge": -0.93, "angle_from_the_leaving_atom": 89}, {"atoms": "Si2–O3", "group": "OH", "length_ang": 1.66, "bond_order": 0.74, "charge": -0.88, "hydrogen_bonds_accepted": 1, "angle_from_the_leaving_atom": 84}, {"atoms": "Si2–O4", "group": "OH₂", "length_ang": 1.735, "bond_order": 0.57, "charge": -0.72, "hydrogen_bonds_accepted": 0, "angle_from_the_leaving_atom": 83}, {"atoms": "Si2–F10", "group": "F", "length_ang": 1.683, "bond_order": 0.54, "charge": -0.63, "hydrogen_bonds_accepted": 0, "angle_from_the_leaving_atom": 171}]}, {"point": "saddle 3", "what": "Between the two ends of its descents, H19 moves from O4 to O14.", "unstable_mode_per_cm": "515i", "that_mode_mostly_changes": ["O14–H19", "O4–H19"], "free_energy_at_25_C_kJ_per_mol": {"ωB97M-V": 38.2, "PBE0-D3(BJ)": 45.2, "r²SCAN-D4": 38.5, "LC-ωPBE-D3(BJ)": 43.0, "ωB97M-V in C-PCM": 34.0}, "energy_without_thermal_terms_by_ωB97M-V_kJ_per_mol": -23.7, "note": "By ωB97M-V, with the thermal terms, it lies under a neighbouring minimum, and so is no barrier from that side.", "centre": "Si2", "centre's_charge": 1.85, "centre's_neighbours": [{"atoms": "Si2–O5", "group": "OH(Si), which leaves", "length_ang": 2.007, "bond_order": 0.31, "charge": -0.87, "hydrogen_bonds_accepted": 0}, {"atoms": "Si2–C1", "group": "CH₃", "length_ang": 1.853, "bond_order": 0.8, "charge": -0.93, "angle_from_the_leaving_atom": 89}, {"atoms": "Si2–O3", "group": "OH", "length_ang": 1.667, "bond_order": 0.72, "charge": -0.88, "hydrogen_bonds_accepted": 0, "angle_from_the_leaving_atom": 81}, {"atoms": "Si2–O4", "group": "OH₂", "length_ang": 1.7, "bond_order": 0.63, "charge": -0.78, "hydrogen_bonds_accepted": 0, "angle_from_the_leaving_atom": 84}, {"atoms": "Si2–F10", "group": "F", "length_ang": 1.683, "bond_order": 0.54, "charge": -0.63, "hydrogen_bonds_accepted": 0, "angle_from_the_leaving_atom": 172}], "other_changing_bonds": [{"atoms": "O4–H19", "length_ang": 1.206, "bond_order": 0.41}, {"atoms": "O14–H19", "length_ang": 1.206, "bond_order": 0.42}], "other_imaginary_modes_counted_as_real_per_cm": ["9i"]}, {"point": "intermediate 3", "what": "an adduct", "molecules": "Si₂CH₉O₆F + H₃O⁺ + 3 H₂O", "free_energy_at_25_C_kJ_per_mol": {"ωB97M-V": 37.1, "PBE0-D3(BJ)": 44.0, "r²SCAN-D4": 41.7, "LC-ωPBE-D3(BJ)": 43.9, "ωB97M-V in C-PCM": 38.2}, "energy_without_thermal_terms_by_ωB97M-V_kJ_per_mol": -38.2, "centre": "Si2", "centre's_charge": 1.85, "centre's_neighbours": [{"atoms": "Si2–O5", "group": "OH(Si), which leaves", "length_ang": 2.029, "bond_order": 0.3, "charge": -0.87, "hydrogen_bonds_accepted": 0}, {"atoms": "Si2–C1", "group": "CH₃", "length_ang": 1.857, "bond_order": 0.79, "charge": -0.93, "angle_from_the_leaving_atom": 89}, {"atoms": "Si2–O3", "group": "OH", "length_ang": 1.666, "bond_order": 0.72, "charge": -0.89, "hydrogen_bonds_accepted": 0, "angle_from_the_leaving_atom": 83}, {"atoms": "Si2–O4", "group": "OH", "length_ang": 1.689, "bond_order": 0.67, "charge": -0.84, "hydrogen_bonds_accepted": 1, "angle_from_the_leaving_atom": 83}, {"atoms": "Si2–F10", "group": "F", "length_ang": 1.695, "bond_order": 0.53, "charge": -0.64, "hydrogen_bonds_accepted": 0, "angle_from_the_leaving_atom": 173}], "imaginary_modes_counted_as_real_per_cm": ["6i"]}, {"point": "saddle 4", "what": "Between the two ends of its descents, Si2–O5 breaks.", "unstable_mode_per_cm": "83i", "that_mode_mostly_changes": ["Si2–O5"], "free_energy_at_25_C_kJ_per_mol": {"ωB97M-V": 39.8, "PBE0-D3(BJ)": 48.9, "r²SCAN-D4": 44.6, "LC-ωPBE-D3(BJ)": 49.9, "ωB97M-V in C-PCM": 41.5}, "energy_without_thermal_terms_by_ωB97M-V_kJ_per_mol": -38.3, "centre": "Si2", "centre's_charge": 1.86, "centre's_neighbours": [{"atoms": "Si2–O5", "group": "OH(Si), which leaves", "length_ang": 2.25, "bond_order": 0.2, "charge": -0.88, "hydrogen_bonds_accepted": 0}, {"atoms": "Si2–C1", "group": "CH₃", "length_ang": 1.849, "bond_order": 0.81, "charge": -0.93, "angle_from_the_leaving_atom": 85}, {"atoms": "Si2–O3", "group": "OH", "length_ang": 1.65, "bond_order": 0.75, "charge": -0.9, "hydrogen_bonds_accepted": 0, "angle_from_the_leaving_atom": 80}, {"atoms": "Si2–O4", "group": "OH", "length_ang": 1.678, "bond_order": 0.68, "charge": -0.85, "hydrogen_bonds_accepted": 1, "angle_from_the_leaving_atom": 79}, {"atoms": "Si2–F10", "group": "F", "length_ang": 1.668, "bond_order": 0.56, "charge": -0.62, "hydrogen_bonds_accepted": 0, "angle_from_the_leaving_atom": 173}], "other_imaginary_modes_counted_as_real_per_cm": ["26i"]}, {"point": "the products' complex", "molecules": "SiCH₅O₂F + SiH₄O₄ + H₃O⁺ + 3 H₂O", "free_energy_at_25_C_kJ_per_mol": {"ωB97M-V": 10.1, "PBE0-D3(BJ)": 7.2, "r²SCAN-D4": 6.2, "LC-ωPBE-D3(BJ)": 18.1, "ωB97M-V in C-PCM": 9.9}, "energy_without_thermal_terms_by_ωB97M-V_kJ_per_mol": -74.9, "centre": "Si2", "centre's_charge": 1.9, "centre's_neighbours": [{"atoms": "Si2–O5", "group": "OH(Si), which leaves", "length_ang": 4.251, "bond_order": 0, "charge": -0.87, "hydrogen_bonds_accepted": 1}, {"atoms": "Si2–C1", "group": "CH₃", "length_ang": 1.829, "bond_order": 0.84, "charge": -0.94}, {"atoms": "Si2–O3", "group": "OH", "length_ang": 1.644, "bond_order": 0.74, "charge": -0.88, "hydrogen_bonds_accepted": 1}, {"atoms": "Si2–O4", "group": "OH", "length_ang": 1.636, "bond_order": 0.77, "charge": -0.9, "hydrogen_bonds_accepted": 1}, {"atoms": "Si2–F10", "group": "F", "length_ang": 1.623, "bond_order": 0.62, "charge": -0.59, "hydrogen_bonds_accepted": 0}]}], "barrier": {"at_25_C_kJ_per_mol": {"ωB97M-V": 53.9, "PBE0-D3(BJ)": 57.3, "r²SCAN-D4": 52.4, "LC-ωPBE-D3(BJ)": 60.6, "ωB97M-V in C-PCM": 49.2}, "range_over_the_methods_kJ_per_mol": 11.4, "that_range_as_percent_of_ωB97M-V's_barrier": 21, "by_ωB97M-V_it_runs": "from the separate reactants to saddle 1", "its_parts_by_ωB97M-V_kJ_per_mol": {"energy_in_a_vacuum": -114.7, "the_continuum": 93.8, "zero_point_energy": 14.8, "thermal_enthalpy": -2.5, "minus_T_times_entropy": 62.5}, "the_same_rise_by_the_structures'_B3LYP-D4_kJ_per_mol": 48.9}, "rates": [{"celsius": 25, "barrier_by_ωB97M-V_kJ_per_mol": 53.9, "log10_of_the_rate_per_second_with_1_mol_per_L_of_etchant_with_its_parts_together": {"ωB97M-V": 3.3, "PBE0-D3(BJ)": 2.8, "r²SCAN-D4": 3.6, "LC-ωPBE-D3(BJ)": 2.2, "ωB97M-V in C-PCM": 4.2}}, {"celsius": 80, "barrier_by_ωB97M-V_kJ_per_mol": 65.7, "log10_of_the_rate_per_second_with_1_mol_per_L_of_etchant_with_its_parts_together": {"ωB97M-V": 3.2, "PBE0-D3(BJ)": 2.7, "r²SCAN-D4": 3.4, "LC-ωPBE-D3(BJ)": 2.2, "ωB97M-V in C-PCM": 3.9}}], "another_path": {"mechanism": "associative: the centre takes a new group, and the bond breaks afterwards", "points": ["the reactants' complex", "saddle 1", "intermediate 1", {"point": "saddle 5", "what": "Between the two ends of its descents, Si2–O5 breaks, H25 moves from O11 to O5, H27 moves from O4 to O14 and H32 moves from O14 to O12.", "unstable_mode_per_cm": "513i", "that_mode_mostly_changes": ["O11–H25", "O5–H25"], "free_energy_at_25_C_kJ_per_mol": {"ωB97M-V": 64.6, "PBE0-D3(BJ)": 66.7, "r²SCAN-D4": 60.0, "LC-ωPBE-D3(BJ)": 68.6, "ωB97M-V in C-PCM": 64.7}, "energy_without_thermal_terms_by_ωB97M-V_kJ_per_mol": -8.3, "centre": "Si2", "centre's_charge": 1.85, "centre's_neighbours": [{"atoms": "Si2–O5", "group": "OH(Si), which leaves", "length_ang": 1.892, "bond_order": 0.39, "charge": -0.92, "hydrogen_bonds_accepted": 0}, {"atoms": "Si2–C1", "group": "CH₃", "length_ang": 1.855, "bond_order": 0.81, "charge": -0.93, "angle_from_the_leaving_atom": 91}, {"atoms": "Si2–O3", "group": "OH", "length_ang": 1.654, "bond_order": 0.76, "charge": -0.89, "hydrogen_bonds_accepted": 0, "angle_from_the_leaving_atom": 88}, {"atoms": "Si2–O4", "group": "OH₂", "length_ang": 1.767, "bond_order": 0.53, "charge": -0.71, "hydrogen_bonds_accepted": 0, "angle_from_the_leaving_atom": 83}, {"atoms": "Si2–F10", "group": "F", "length_ang": 1.702, "bond_order": 0.52, "charge": -0.64, "hydrogen_bonds_accepted": 0, "angle_from_the_leaving_atom": 170}], "other_changing_bonds": [{"atoms": "O4–H27", "length_ang": 1.083, "bond_order": 0.55}, {"atoms": "O5–H25", "length_ang": 1.177, "bond_order": 0.44}, {"atoms": "O11–H25", "length_ang": 1.245, "bond_order": 0.38}, {"atoms": "O14–H27", "length_ang": 1.379, "bond_order": 0.28}]}, "the products' complex"], "barrier_at_25_C_kJ_per_mol": {"ωB97M-V": 64.6, "PBE0-D3(BJ)": 66.7, "r²SCAN-D4": 60.0, "LC-ωPBE-D3(BJ)": 68.6, "ωB97M-V in C-PCM": 64.7}}, "net_reaction": {"about": "That bond's reaction with the neutral reagent, between separate molecules in the continuum with no explicit water, each at 1 mol/L but for water, which is pure. Against eight measured equilibria, ωB97M-V's net reactions are 28 kJ/mol (109%) too favourable for the four in which HF replaces a borate's OH, and 6 (47%) off on average for the rest. Against the NBS tables (Wagman et al., J. Phys. Chem. Ref. Data 11, Suppl. 2, 1982), ωB97M-V in SMD hydrates a lone HF 14 kJ/mol (43%) too weakly, and a water 4 kJ/mol (16%) too strongly, which by itself makes the side with HF too high.", "smiles": "C[Si](O)(O)O[Si](O)(O)O + F >> C[Si](O)(O)F + O[Si](O)(O)O", "free_energy_at_25_C_kJ_per_mol": {"ωB97M-V": -35.1, "PBE0-D3(BJ)": -32.9, "r²SCAN-D4": -37.4, "LC-ωPBE-D3(BJ)": -32.6, "CCSD(T)": -33.5, "ωB97M-V in C-PCM": -30.2}, "energy_without_thermal_terms_by_ωB97M-V_kJ_per_mol": -24.3}, "other_saddles_or_held_points": {"about": "These are the structures' own B3LYP-D4 energies, with no thermal terms, above the reactants' complex. None is on the paths above.", "list": [{"between": ["the products' complex", "an adduct"], "is_a_saddle": true, "energy_kJ_per_mol": 58.3, "changing_bonds_ang": ["Si–O 1.98", "O–H 1.17", "O–H 1.25"]}, {"between": ["intermediate 3", "intermediate 1"], "is_a_saddle": true, "energy_kJ_per_mol": 71.3, "changing_bonds_ang": ["O–H 1.39", "O–H 1.20", "O–H 1.22", "O–H 1.08"]}, {"between": ["the products' complex", "intermediate 2"], "is_a_saddle": true, "energy_kJ_per_mol": 73.8, "changing_bonds_ang": ["Si–O 2.04", "O–H 1.20", "O–H 1.21"]}, {"between": ["the reactants' complex", "an adduct"], "is_a_saddle": true, "energy_kJ_per_mol": 77.2, "changing_bonds_ang": ["Si–F 2.36", "O–H 1.51", "O–H 1.03"]}]}, "starts_in_the_search": 9838, "series": ["Si–OSi(OH)₃, with OH or CH₃ on the centre, in which what changes is the number of CH₃ groups on the centre", "Si(CH₃)(OH)₂–OSi(OH)₃ with each etchant"], "structures_ang": {"the separate cluster": ["C 2.202 -0.424 -1.219", "Si 0.747 -0.861 -0.187", "O -0.533 -1.465 -1.049", "O 1.252 -1.930 0.954", "O 0.080 0.462 0.525", "Si -1.331 1.271 0.646", "O -1.255 2.757 -0.022", "O -1.730 1.491 2.215", "O -2.477 0.441 -0.173", "H 3.002 0.012 -0.599", "H 1.919 0.311 -1.988", "H 2.605 -1.317 -1.722", "H -0.440 -2.293 -1.544", "H 0.608 -2.295 1.581", "H -0.762 3.458 0.430", "H -1.741 0.724 2.807", "H -2.147 -0.343 -0.656"], "the reactants' complex": ["C 2.220 2.694 1.704", "Si 1.094 1.381 1.095", "O 1.477 -0.107 1.729", "O -0.491 1.624 1.515", "O 1.077 1.299 -0.525", "Si 1.085 0.641 -2.003", "O 1.471 -0.930 -2.011", "O 2.200 1.491 -2.837", "O -0.422 0.774 -2.664", "F -2.201 -1.749 2.378", "O -2.580 0.105 0.891", "O -2.317 -0.844 -1.517", "O 0.004 -2.303 1.580", "O -0.357 -2.641 -0.967", "H 2.154 2.791 2.799", "H 1.963 3.663 1.249", "H 3.264 2.455 1.441", "H 2.410 -0.370 1.776", "H -0.687 1.907 2.423", "H 0.839 -1.604 -1.653", "H 2.360 1.270 -3.767", "H -0.798 1.662 -2.781", "H -0.117 -2.493 0.589", "H -2.512 -0.244 -0.060", "H -1.801 0.715 1.051", "H -3.122 -0.983 -2.040", "H -1.187 -2.157 -1.209", "H -0.439 -3.540 -1.322", "H -2.451 -0.722 1.558", "H -0.963 -2.079 1.969", "H 0.566 -1.474 1.650", "H -1.740 -0.233 -2.037"], "saddle 1": ["C -1.116 -0.502 2.495", "Si -1.280 0.439 0.919", "O -2.605 1.311 0.500", "O -1.760 -0.904 -0.165", "O 0.106 0.859 0.157", "Si 1.610 0.578 -0.342", "O 1.765 0.530 -1.954", "O 2.041 -0.851 0.354", "O 2.486 1.847 0.223", "F -0.893 2.205 2.154", "O 1.130 3.380 1.938", "O 0.099 -2.720 -0.447", "O -2.017 -0.320 -2.619", "O 0.384 -1.570 -2.988", "H -1.089 -1.585 2.306", "H -1.971 -0.289 3.156", "H -0.198 -0.211 3.025", "H -2.659 2.190 0.903", "H -1.123 -1.689 -0.203", "H 1.331 -0.227 -2.427", "H 2.938 -1.193 0.212", "H 3.383 2.034 -0.094", "H 0.112 2.776 2.055", "H 1.729 2.875 1.319", "H 0.320 -2.200 -2.236", "H 1.585 3.422 2.797", "H 0.887 -2.308 -0.031", "H 0.027 -3.617 -0.085", "H -1.950 -0.655 -1.156", "H -1.206 -0.779 -2.952", "H 0.700 -2.081 -3.748", "H -2.766 -0.743 -3.067"], "intermediate 1": ["C -0.023 2.170 -2.165", "Si 0.155 1.482 -0.453", "O -0.575 -0.225 -1.131", "O 1.509 0.581 0.000", "O -1.143 1.431 0.580", "Si -1.503 1.621 2.142", "O -3.079 1.950 2.403", "O -1.231 0.149 2.825", "O -0.582 2.804 2.800", "F 0.805 2.893 0.279", "O -1.138 -1.867 0.934", "O 0.896 -1.656 -2.969", "O 2.315 -1.729 -0.751", "O 1.118 -3.355 0.767", "H 0.417 1.488 -2.909", "H 0.452 3.155 -2.264", "H -1.093 2.271 -2.410", "H -0.085 -0.709 -1.839", "H 2.202 1.097 0.441", "H -3.405 2.851 2.255", "H -1.503 -0.023 3.739", "H 0.141 3.121 2.229", "H -0.810 -0.884 -0.420", "H -1.205 -1.240 1.692", "H 0.267 -2.876 0.940", "H -1.991 -2.328 0.896", "H 1.281 -1.191 -3.730", "H 0.501 -2.468 -3.326", "H 1.876 -1.821 -1.650", "H 2.022 -0.803 -0.422", "H 1.544 -3.466 1.632", "H 1.865 -2.424 -0.115"], "saddle 2": ["C -1.716 0.257 -2.306", "Si -0.956 1.227 -0.915", "O 0.069 2.523 -1.152", "O -1.206 0.671 0.728", "O 0.555 0.136 -0.871", "Si 2.162 0.502 -0.709", "O 3.036 -0.848 -0.998", "O 2.470 0.974 0.819", "O 2.605 1.658 -1.772", "F -2.312 2.231 -0.666", "O -0.008 -2.213 -0.863", "O -3.134 1.444 2.221", "O 1.027 -3.008 1.428", "O 0.569 -0.429 2.227", "H -0.960 -0.120 -3.009", "H -2.249 -0.615 -1.892", "H -2.451 0.863 -2.855", "H -0.361 3.391 -1.153", "H -0.511 0.189 1.302", "H 3.022 -1.236 -1.887", "H 1.910 0.538 1.503", "H 1.912 2.344 -1.851", "H -3.215 2.411 2.267", "H 0.398 -2.612 -0.035", "H 0.283 -1.059 -0.894", "H 0.378 -2.672 -1.628", "H -1.982 1.012 1.307", "H -2.992 1.160 3.139", "H 0.589 -3.744 1.886", "H 1.970 -3.243 1.400", "H 0.722 -1.390 2.054", "H 0.379 -0.342 3.174"], "intermediate 2": ["C -1.720 0.436 -2.262", "Si -0.979 1.338 -0.824", "O 0.166 2.528 -0.989", "O -1.191 0.675 0.765", "O 0.563 0.113 -0.885", "Si 2.201 0.435 -0.766", "O 3.016 -0.940 -1.083", "O 2.539 0.895 0.754", "O 2.626 1.572 -1.848", "F -2.255 2.394 -0.523", "O -0.111 -2.312 -0.848", "O -3.014 1.329 2.399", "O 1.079 -3.006 1.509", "O 0.609 -0.424 2.188", "H -0.988 0.338 -3.077", "H -2.009 -0.583 -1.958", "H -2.615 0.950 -2.639", "H -0.161 3.437 -0.908", "H -0.472 0.179 1.314", "H 3.011 -1.304 -1.981", "H 1.967 0.491 1.448", "H 1.988 2.310 -1.877", "H -3.871 0.927 2.178", "H 0.323 -2.688 -0.043", "H 0.292 -0.897 -0.913", "H 0.231 -2.821 -1.599", "H -1.961 0.980 1.385", "H -3.183 2.285 2.420", "H 0.695 -3.721 2.043", "H 2.027 -3.210 1.451", "H 0.759 -1.393 2.034", "H 0.440 -0.314 3.137"], "saddle 3": ["C -1.803 0.486 -2.129", "Si -1.022 1.277 -0.647", "O 0.257 2.335 -0.801", "O -1.271 0.562 0.875", "O 0.469 -0.059 -0.782", "Si 2.091 0.311 -0.802", "O 2.936 -1.083 -0.659", "O 2.511 1.135 0.538", "O 2.504 0.999 -2.219", "F -2.171 2.469 -0.347", "O -0.317 -2.483 -0.681", "O -3.188 1.361 2.466", "O 1.589 -2.622 1.284", "O 0.145 -0.685 2.370", "H -2.761 0.958 -2.386", "H -1.126 0.566 -2.995", "H -1.976 -0.587 -1.951", "H 0.046 3.277 -0.722", "H -0.524 -0.083 1.567", "H 3.100 -1.626 -1.446", "H 1.999 1.940 0.711", "H 1.979 1.764 -2.504", "H -3.823 0.648 2.645", "H 0.288 -2.834 0.009", "H 0.168 -1.044 -0.789", "H -0.128 -2.996 -1.482", "H -2.035 0.901 1.441", "H -3.725 2.083 2.100", "H 2.032 -3.252 1.872", "H 2.284 -2.229 0.712", "H 0.771 -0.064 2.780", "H 0.698 -1.425 1.972"], "intermediate 3": ["C -1.827 0.366 -2.559", "Si -1.408 1.396 -1.072", "O -0.292 2.625 -1.200", "O -1.791 0.808 0.464", "O 0.254 0.262 -0.813", "Si 1.843 0.756 -0.750", "O 2.785 -0.577 -0.725", "O 2.148 1.620 0.584", "O 2.198 1.643 -2.073", "F -2.757 2.423 -1.098", "O -0.088 -2.261 -1.027", "O -0.224 -3.016 1.619", "O 1.587 0.533 3.023", "O -0.678 -0.539 2.305", "H -0.955 0.252 -3.220", "H -2.139 -0.643 -2.247", "H -2.651 0.814 -3.132", "H -0.668 3.515 -1.271", "H -1.074 -0.010 1.515", "H 2.729 -1.221 -1.447", "H 1.967 1.239 1.475", "H 1.529 2.328 -2.250", "H 0.608 -3.372 1.973", "H -0.916 -2.485 -1.480", "H 0.085 -0.749 -0.891", "H -0.172 -2.635 -0.120", "H -2.631 1.142 0.816", "H -0.915 -3.635 1.906", "H 1.511 1.166 3.757", "H 2.245 -0.122 3.312", "H -0.503 -1.499 2.035", "H 0.200 -0.123 2.592"], "saddle 4": ["C -1.914 0.575 -2.566", "Si -1.665 1.362 -0.912", "O -0.492 2.514 -0.762", "O -2.020 0.445 0.448", "O 0.155 0.043 -0.797", "Si 1.747 0.415 -0.664", "O 2.453 -1.065 -0.500", "O 2.054 1.409 0.579", "O 2.370 1.095 -2.011", "F -3.002 2.353 -0.800", "O -0.561 -2.437 -1.245", "O 0.892 -2.693 1.101", "O 0.955 0.980 3.059", "O -0.619 -0.882 2.145", "H -1.011 0.674 -3.186", "H -2.130 -0.499 -2.459", "H -2.757 1.046 -3.093", "H -0.812 3.419 -0.625", "H -1.141 -0.404 1.407", "H 3.419 -1.127 -0.459", "H 1.659 1.253 1.468", "H 2.188 2.030 -2.190", "H 1.620 -2.235 0.620", "H -1.526 -2.523 -1.195", "H -0.113 -0.910 -0.992", "H -0.218 -2.844 -0.423", "H -2.863 0.666 0.876", "H 1.306 -3.327 1.707", "H 1.587 0.720 3.749", "H 0.477 1.746 3.418", "H -0.027 -1.613 1.741", "H -0.010 -0.187 2.560"], "the products' complex": ["C 0.795 0.643 -3.217", "Si 1.594 0.960 -1.603", "O 1.853 -0.450 -0.799", "O 0.715 2.011 -0.708", "O -2.156 -0.878 -0.811", "Si -2.416 0.463 0.131", "O -2.019 1.848 -0.618", "O -1.517 0.176 1.461", "O -4.007 0.625 0.448", "F 3.054 1.632 -1.828", "O 0.015 -2.284 -0.568", "O 0.670 1.662 1.927", "O -0.073 -2.108 1.976", "O 2.220 -0.561 1.829", "H -0.179 0.153 -3.065", "H 1.423 -0.011 -3.843", "H 0.628 1.588 -3.758", "H 2.121 -0.456 0.166", "H 0.795 2.010 0.286", "H -1.058 2.012 -0.767", "H -0.778 0.798 1.703", "H -4.506 -0.129 0.796", "H -0.427 -2.800 2.557", "H -0.847 -1.786 -0.761", "H 0.759 -1.622 -0.762", "H 0.782 2.335 2.616", "H 1.552 -1.244 2.063", "H 1.347 0.960 2.088", "H 0.012 -2.376 0.456", "H -0.728 -1.368 1.967", "H 3.047 -0.813 2.267", "H -2.669 -0.990 -1.627"], "saddle 5": ["C -2.308 0.930 -2.198", "Si -1.624 1.665 -0.637", "O -0.593 2.957 -0.575", "O -1.887 0.795 0.879", "O -0.095 0.556 -0.754", "Si 1.523 0.862 -0.611", "O 2.319 -0.555 -0.867", "O 1.881 1.339 0.900", "O 1.967 1.969 -1.718", "F -3.005 2.574 -0.236", "O -0.605 -1.808 -0.878", "O 0.275 -2.556 1.504", "O 2.894 -2.520 1.002", "O -0.086 -0.067 2.319", "H -1.530 0.862 -2.973", "H -2.659 -0.096 -1.998", "H -3.157 1.510 -2.584", "H -1.018 3.814 -0.425", "H -2.649 1.080 1.412", "H 2.304 -0.959 -1.748", "H 1.333 0.927 1.604", "H 2.898 2.011 -1.985", "H 1.264 -2.655 1.403", "H -1.558 -1.961 -0.991", "H -0.367 -0.586 -0.837", "H -0.350 -2.190 0.015", "H -1.108 0.401 1.520", "H -0.046 -3.339 1.977", "H 3.434 -2.163 1.725", "H 2.807 -1.783 0.356", "H -0.286 0.032 3.264", "H 0.032 -1.045 2.139"]}, "run_times": ["search by a learned potential (OrbMol-v2) plus a model of solvation (32 atoms): 865 s on 32 vCPUs (AMD EPYC).", "convergence of saddles, with the descents to their ends, by B3LYP-D4 in C-PCM water, in PySCF, 10 runs (32 atoms): 377 to 1,405 s each on 16 vCPUs (AMD EPYC, Intel Xeon).", "relaxation of the lowest candidates by B3LYP-D4 in C-PCM water, in PySCF, 7 runs (32 atoms): 112 to 682 s each on 16 vCPUs (AMD EPYC, Intel Xeon).", "vibrations by B3LYP-D4 in C-PCM water, in PySCF, 10 runs (32 atoms): 759 to 1,113 s each on 32 vCPUs (AMD EPYC, Intel Xeon).", "def2-TZVPD single points in PySCF, in four functionals in SMD water, and in ωB97M-V also in C-PCM and a vacuum, 15 runs (32 atoms): 799 to 1,135 s each on 8 vCPUs (AMD EPYC, Intel Xeon).", "search by a learned potential (OrbMol-v2) plus a model of solvation, 3 runs (15 to 17 atoms): 170 to 392 s each on 16 vCPUs (AMD EPYC, Intel Xeon).", "relaxation of the lowest candidates by B3LYP-D4 in C-PCM water, in PySCF (17 atoms): 182 s on 8 vCPUs (AMD EPYC).", "vibrations by B3LYP-D4 in C-PCM water, in PySCF (17 atoms): 207 s on 16 vCPUs (AMD EPYC).", "relaxation of the lowest candidates by B3LYP-D4 in C-PCM water, in PySCF, 8 runs (2 to 15 atoms): 12 to 165 s each on 4 vCPUs (AMD EPYC, Intel Xeon).", "vibrations by B3LYP-D4 in C-PCM water, in PySCF, 4 runs (2 to 15 atoms): 7 to 311 s each on 4 vCPUs (AMD EPYC, Intel Xeon).", "search by a learned potential (OrbMol-v2) plus a model of solvation, 3 runs (2 to 10 atoms): 11 to 208 s each on 4 vCPUs (AMD EPYC).", "def2-TZVPD single points in PySCF, in four functionals in SMD water, and in ωB97M-V also in C-PCM and a vacuum, 5 runs (2 to 17 atoms): 11 to 350 s each on 4 vCPUs (AMD EPYC, Intel Xeon)."]}